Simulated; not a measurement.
{"formula": "Mg6SnO8", "space_group": "Fm-3m", "property": "point defect", "of": {"defect": "Sb on Sn's site"}, "method": {"name": "DD-RSH-CAM supercell at one k-point, with the atoms held where r²SCAN left them after a search in PBEsol, and corrected for its size", "program": "VASP 6.6.1, with our DFT code for the band gap and the permittivities, and pydefect 0.10.1 for the correction", "known_error": "Seventeen donors' levels were 0.19 eV from measured ones on average, but the six deeper than 0.1 eV were 0.4 off and the worst 1.7."}, "notes": ["Charges from +1 to −1 were calculated, in a supercell of 90 atoms whose images lie 10.5 Å apart. There, at one mean-value k-point, away from Γ, VASP relaxed ten defect structures with PBEsol, and then, with r²SCAN, the best at each charge that the defect held. A relaxation stops, often at its first step in the second functional, once it is predicted to gain under 4 meV more in the first or 8 meV in the second, and that gain is counted. One that runs out of steps may have up to 50 meV left. The size correction (after Kumagai and Oba) uses a static permittivity of 9.7.", "VASP then ran DD-RSH-CAM on four of the defect's structures and on the perfect cell, with the atoms held. Those are the states that were stable in r²SCAN or might become so, and the hybrid hasn't tested any other charge. The valence-band top is the perfect cell's highest level, moved by r²SCAN's step from its k-point to the true top, and the gap of 7.5 eV is DD-RSH-CAM's by our DFT code. These values leave out spin–orbit coupling, which hardly changes the ground state's gap. DD-RSH-CAM's share of exact exchange falls from 100% at short range to 32% at long range, which is the inverse of the crystal's electronic permittivity, and is half way between at 0.3 Å.", "Only the nearest neighbours are listed, so longer bonds may be left out.", "In our tests on nine oxides of Zn, Cd or main-group metals, DD-RSH-CAM's gap was always wider than the measured one, by 0.7 eV on average. So this gap may be too wide, and levels may lie nearer one edge or both than is given.", "The remaining notes are on the crystal's structure and ground state.", "The gap in r²SCAN is typically 20 to 30% too narrow, by our tests."], "caution": "Some of these results are doubtful; see the notes after them.", "structure": {"cell": {"a": 8.537}, "sites": [["Mg", "24d", 0, 0.25, 0.25], ["Sn", "4a", 0, 0, 0], ["O", "8c", 0.25, 0.25, 0.25], ["O", "24e", 0.2391, 0, 0]], "relaxed_in": "r²SCAN", "starting_structure": "a guess, made by putting other elements into a known structure and scaling its cell"}, "values": {"host_band_gap_eV": 7.51, "stable_charges": null, "transition_levels": [{"charges": "+1/-1", "above_valence_band_eV": null, "below_conduction_band_eV": null}]}, "ground_state": {"method": "r²SCAN", "program": "our DFT code", "energy_above_hull_meV_per_atom": 64, "magnetic_order": "none"}, "notes_on_the_results": {"notes": ["The perfect crystal gains by a distortion that a defect or a carrier set off in another calculation, so it is probably unstable at 0 K, and these numbers are for the undistorted form.", "As the Fermi level rises through the gap, the defect's charge seems to go from +1 to −1. (+1/−1) isn't settled: at a charge of 0, the study in r²SCAN, with self-interaction taken out, traps its electron, and the hybrid binds it less than that study does, and by under 0.6 eV if at all, on a structure from that study. Whatever that state's energy, the charges +1 and −1 cross 7.16 eV above the valence-band top and 0.35 eV below the conduction-band bottom, so the donor level is at least that deep. The charge of −1 may not be stable at all, since the state at a charge of 0 may lie lower.", "Counting from the valence-band top, the study from r²SCAN's energies, in HSE06's gap of 5.6 eV, has (+1/0) at 4.37 eV. That puts (+1/0) 1.20 eV below HSE06's conduction-band bottom. That study's energy at a charge of 0 isn't plain r²SCAN's, whose self-interaction tends to spread a carrier. The trapped electron's energy is taken from its orbital, as calculated in the same structure without that carrier. Not all of that study's levels are settled.", "At a charge of +1, it has 6 O at 1.98 Å, where Sn had 6 O at 2.04 Å. At a charge of −1, it has 6 O at 2.21 Å, where Sn had 6 O at 2.04 Å.", "With self-interaction taken out, the study in r²SCAN traps an electron 1.20 eV from the conduction-band bottom, at a charge of 0. Methods can differ by half an eV or more on such a carrier, even on one structure.", "These further numbers aren't settled. A state at a charge of 0 isn't counted, since a carrier is bound less than in r²SCAN with its self-interaction taken out. If it is counted, then by DD-RSH-CAM's own states, at +1, 0 and −1, the metastable (+1/0) lies 0.22 eV below the conduction-band bottom.", "No starting structure put a second electron into the first one's distortion, so a state with two may lie lower than any here, which would deepen its level or add one."]}, "run_times": {"this_property": ["Our DFT code, r²SCAN DFPT permittivity and Born charges with their ground state (15 atoms, 4×4×4 k-mesh, further k-points of its own for the field's response): 15 s on 4 vCPUs (AMD EPYC).", "Our DFT code, RPA@r²SCAN dielectric matrix at one q-point with its ground state (15 atoms, 4 k-points, 649 empty bands, 150 eV screening cutoff): 9 s on 16 vCPUs (AMD EPYC).", "Our DFT code, DD-RSH-CAM single point (15 atoms, 3×3×3 k-mesh): 14 s on 16 vCPUs (AMD EPYC).", "Our DFT code, DD-RSH-CAM's screened stand-in single point with band energies (15 atoms, 3×3×3 k-mesh, bands at 1 k-point): 16 s on 16 vCPUs (AMD EPYC).", "Our DFT code, HSE06 single point with band energies (15 atoms, 3×3×3 k-mesh, bands at 1 k-point): 12 s on 16 vCPUs (AMD EPYC).", "Our DFT code, r²SCAN single point with band energies (15 atoms, 5×5×5 k-mesh, bands at 4 k-points): 4 s on 4 vCPUs (AMD EPYC).", "Our DFT code, r²SCAN DFPT Γ-point phonons, permittivity and Born charges with their ground state (15 atoms, 4×4×4 k-mesh, further k-points of its own for the field's response): 16 s on 16 vCPUs (AMD EPYC).", "pydefect, finite-size charge corrections, 15 runs: 2 to 3 s each on 4 vCPUs (AMD EPYC), summing to 36 s.", "Its runs, timed or not, include those on the perfect crystal, and the semilocal search for the defect's structures."]}}